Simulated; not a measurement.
{"formula": "Mn4FeZnN2", "space_group": "P-6m2", "property": "magnetic ground state among collinear orders", "method": {"name": "r²SCAN", "program": "dft", "known_error": "On metals of V to Ni other than oxides and halides in our tests, it told rightly whether a magnet has a net moment or is an antiferromagnet in 82 of 96, made strong magnets' net moments 14% too large on average, and gave moments to 13 of 22 that have no magnetic order. Its competing phases and elements may have used any of our builds. Put on one zero, their energies agreed within 0.13 meV per atom in nine of ten, but about one magnetic run in fifty ended in another state."}, "notes": ["The moments are spins alone, and a site's is that within a sphere whose radius is about 0.4 of its atom's shortest bond.", "A label such as Mn1 counts that element's sites, in the structure's order.", "Plain r²SCAN's moments in the antiferromagnetic metals that we tested were about right where the measured ones are large, but 1 to 2 μB too high where those are about 2 μB or less. Plain r²SCAN also gives moments, small or large, to many metals that have no magnetic order.", "r²SCAN's large moments on Mn made several metals' volumes over 5% too large in our tests.", "r²SCAN puts the magnetic metals Cr, Fe and Co too low in energy beside many of their compounds, so this crystal's energy above the hull may be too high."], "caution": "Some of these results are doubtful; see the notes after them.", "values": {"magnetic_order": "antiferromagnetic", "kind_of_order_is_decided_in_this_method": true, "net_moment_μB_per_formula_unit": 0.0, "site_moments_μB": {"Mn1": [3.04, -3.04], "Mn2": [2.8, -2.8], "Fe": [2.97, -2.97], "Zn": [0.05, -0.05], "N": [0.04, -0.04]}, "list_of_orders": [{"order": "the ground state's order (spins opposed in 1/3 of the Fe–Mn2 pairs at 2.62 Å, 2/3 of the Mn1–Mn2 pairs at 2.85 Å, none at 4.02 Å and none of the Mn1–Mn1 pairs at 4.28 Å)", "energy_meV_per_magnetic_atom": -116}, {"order": "spins opposed in 1/3 of the Fe–Mn2 pairs at 2.62 Å, 2/3 of the Mn1–Mn2 pairs at 2.85 Å, none at 4.02 Å and all of the Mn1–Mn1 pairs at 4.28 Å", "energy_meV_per_magnetic_atom": -115}, {"order": "spins opposed in 2/3 of the Fe–Mn2 pairs at 2.62 Å, 2/3 of the Mn1–Mn2 pairs at 2.85 Å, none at 4.02 Å and all of the Mn1–Mn1 pairs at 4.28 Å", "energy_meV_per_magnetic_atom": -87}, {"order": "spins opposed in 1/3 of the Fe–Mn2 pairs at 2.62 Å, 1/3 of the Mn1–Mn2 pairs at 2.85 Å, all at 4.02 Å and none of the Mn1–Mn1 pairs at 4.28 Å", "energy_meV_per_magnetic_atom": -71}, {"order": "parallel spins", "energy_meV_per_magnetic_atom": 0}, {"order": "Fe opposed to Mn (spins opposed in all of the Fe–Mn2 pairs at 2.62 Å, none of the Mn1–Mn2 pairs at 2.85 Å, none at 4.02 Å and none of the Mn1–Mn1 pairs at 4.28 Å)", "energy_meV_per_magnetic_atom": 132}]}, "structure": {"cell": {"a": 2.84, "c": 13.019}, "sites": [["Mn", "2g", 0, 0, 0.3356], ["Mn", "2h", "1/3", "2/3", 0.1567], ["Fe", "1a", 0, 0, 0], ["Zn", "1d", "1/3", "2/3", 0.5], ["N", "2i", "2/3", "1/3", 0.2457]], "relaxed_in": "r²SCAN", "starting_structure": "a calculated one from the Open Quantum Materials Database"}, "ground_state": {"method": "r²SCAN", "program": "dft", "energy_above_hull_meV_per_atom": 118}, "notes_on_the_results": {"notes": ["By their coarse meshes of k-points, the list's energies can be several meV off.", "Spins are opposed in 1/3 of the Fe–Mn2 pairs at 2.62 Å and in 2/3 of the Fe–Fe pairs at 2.84 Å. The pairs that N bridges at over 140° are Mn–N–Mn at 4.02 Å (180°), all parallel.", "This is the lowest state found from 39 collinear starts. The list's distances and energies, per Mn or Fe atom, are from rougher runs with fewer k-points, on one structure close to the final one. With the two compared states relaxed and with the full k-points, this state lies 95 meV per Mn or Fe atom below parallel spins. The list leaves out further states, from −9.2 up.", "In its magnetic order, a distortion shifts atoms by up to 0.06 Å, which is averaged out in the structure that is given. Before that averaging, Mn1 has 3 N (1 at 1.97 and 2 at 2.04 Å)."]}}